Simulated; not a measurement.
{"formula": "CrB2", "space_group": "P6/mmm", "property": "the elastic constants, and the bulk, shear and Young's moduli", "method": {"name": "small strains, starting from the crystal as relaxed in PBE", "program": "our DFT code", "run_in": "PBE", "as_run": ["Our DFT code strained the relaxed crystal, in PBE."], "in_general": "The cell is strained slightly along each independent direction, its atoms are relaxed, and the elastic constants are read from the stresses, in the ground state's own method and magnetic order. The moduli are Hill's means for a dense polycrystal at 0 K. They say how a perfect crystal gives at first, and nothing of when it yields or breaks. Our DFT code, VASP or ABINIT gives the forces and stresses, and our own scripts fit the constants to them. Outside our DFT code they also relax the atoms, and they correct VASP's stress for its cutoff."}, "notes": ["Our DFT code strained the relaxed crystal, in PBE."], "structure": {"cell": {"a": 2.956, "c": 3.047}, "sites": [["Cr", "1a", 0, 0, 0], ["B", "2d", "1/3", "2/3", 0.5]], "relaxed_in": "PBE", "starting_structure": "a measured one from the Crystallography Open Database"}, "values": {"bulk_modulus_in_GPa": 258, "shear_modulus_in_GPa": 191, "Young's_modulus_in_GPa": 459}, "notes_on_the_results": {"notes": ["Elastic constants in GPa (atoms relaxed under strains of about 2%, x along a and y in the plane of a and b, averaged over magnetic domains): C₁₁ = 610, C₁₂ = 138, C₁₃ = 104, C₃₃ = 442, C₄₄ = 150.", "A polycrystal, by Hill's mean: bulk modulus 258 GPa, shear modulus 191 GPa, Young's modulus 459 GPa, Poisson's ratio 0.20."]}, "run_times": {"this_calculation": ["Our DFT code, PBE relaxation in a fixed cell for the elastic constants, 7 runs (12 atoms, 3,432 k-points, spin-polarised): from 60 s (3 steps) to 5.1 min (5 steps) on 16 vCPUs, summing to 18 min."]}}